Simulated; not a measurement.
{"formula": "C13H13BrO4S", "space_group": "P-1", "property": "spin–orbit splittings at the band edges", "method": {"name": "r²SCAN with spin–orbit coupling", "program": "dft", "known_error": "In our tests on 11 semiconductors with no atom heavier than tellurium, r²SCAN's split-off energies were typically 5% under the measured ones (in Carrier and Wei, arXiv:cond-mat/0403409), while its gaps are usually too narrow, and its spin splittings have had only one test against measurement (Sakano et al., arXiv:1205.3005)."}, "notes": ["The bands, and so the gap, were made self-consistent with spin–orbit coupling, with no atom moved.", "The crystal has an inversion, which with time reversal keeps every level twofold, so no band's spins are split.", "Coordinates of k are in the reciprocal axes of the conventional cell.", "The remaining notes are on the crystal's structure and ground state.", "In a crystal of molecules, the gap in r²SCAN+rVV10 was typically 35 to 45% narrower than by G₀W₀ in our tests."], "structure": {"cell": {"a": 8.364, "b": 9.436, "c": 9.757, "alpha": 69.28, "beta": 78.01, "gamma": 65.7}, "sites": [["C", "2i", 0.0112, 0.258, 0.0127], ["C", "2i", 0.0193, 0.8741, 0.3021], ["C", "2i", 0.0324, 0.2266, 0.5703], ["C", "2i", 0.0369, 0.723, 0.565], ["C", "2i", 0.1483, 0.9263, 0.314], ["C", "2i", 0.1643, 0.7762, 0.5768], ["C", "2i", 0.2158, 0.8771, 0.4501], ["C", "2i", 0.2378, 0.0294, 0.2157], ["C", "2i", 0.3488, 0.0359, 0.2957], ["C", "2i", 0.3822, 0.3061, 0.2062], ["C", "2i", 0.4089, 0.5543, 0.1818], ["C", "2i", 0.4643, 0.3929, 0.7787], ["C", "2i", 0.471, 0.1228, 0.2592], ["H", "2i", -0.0102, 0.6446, 0.6605], ["H", "2i", 0.0011, 0.6574, 0.93], ["H", "2i", 0.0077, 0.6772, 0.1034], ["H", "2i", 0.0393, 0.0877, 0.8003], ["H", "2i", 0.08, 0.8057, 0.9409], ["H", "2i", 0.22, 0.7411, 0.6799], ["H", "2i", 0.2792, 0.5939, 0.2394], ["H", "2i", 0.3343, 0.437, 0.8344], ["H", "2i", 0.3923, 0.5993, 0.064], ["H", "2i", 0.4522, 0.4382, 0.6602], ["H", "2i", 0.4309, 0.9111, 0.8302], ["H", "2i", 0.4558, 0.9129, 0.6462], ["H", "2i", 0.512, 0.2601, 0.8135], ["O", "2i", 0.2445, 0.3805, 0.1479], ["O", "2i", 0.2315, 0.9768, 0.9734], ["O", "2i", 0.3363, 0.9449, 0.439], ["O", "2i", 0.4805, 0.3768, 0.227], ["S", "2i", 0.2327, 0.11, 0.0241], ["Br", "2i", 0.2099, 0.3003, 0.5791]], "relaxed_in": "r²SCAN+rVV10", "starting_structure": "a measured one from the Crystallography Open Database"}, "values": {"r²SCAN_gap_without_the_coupling_eV": 3.54, "r²SCAN_gap_with_the_coupling_eV": 3.54, "valence_top_at": "zone-boundary point k = (0.5, 0.5, 0)", "conduction_bottom_at": "zone-boundary point k = (0, 0, 0.5)", "valence_spin_splitting_meV": 0, "valence_spin_splitting_coefficient_α_eV_Å": 0, "conduction_spin_splitting_meV": 0, "conduction_spin_splitting_coefficient_α_eV_Å": 0}, "ground_state": {"method": "r²SCAN+rVV10", "program": "dft", "energy_above_hull_meV_per_atom": 239, "magnetic_order": "none"}, "notes_on_the_results": {"notes": ["Without the coupling, neither edge is a threefold level that lies clear of the other bands, so no split-off energy is given."]}, "run_times": {"this_property": ["r²SCAN single point, 2 runs (64 atoms): 7 s (18 k-points) and 37 s (64 k-points) on 16 vCPUs (Intel Xeon).", "r²SCAN single point with band energies, 3 runs (64 atoms, 18 k-points): from 11 s (bands at 30 k-points) to 33 s (bands at 96 k-points) on 16 vCPUs, summing to 60 s.", "r²SCAN+SOC single point with band energies (64 atoms, 18 k-points, with a search for the band edges over many further k-points): 33 s on 16 vCPUs (Intel Xeon).", "Together these used 37 vCPU-minutes."]}}